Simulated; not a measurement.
{"formula": "Cs3BaSr2Br9", "space_group": "P-3m1", "property": "spin–orbit splittings at the band edges", "method": {"name": "r²SCAN with spin–orbit coupling", "program": "dft", "known_error": "In our tests on 11 semiconductors with no atom heavier than tellurium, r²SCAN's split-off energies were typically 5% under the measured ones (in Carrier and Wei, arXiv:cond-mat/0403409), while its gaps are usually too narrow, and its spin splittings have had only one test against measurement (Sakano et al., arXiv:1205.3005)."}, "notes": ["The bands, and so the gap, were made self-consistent with spin–orbit coupling, with no atom moved.", "The crystal has an inversion, which with time reversal keeps every level twofold, so no band's spins are split.", "The remaining notes are on the crystal's structure and ground state.", "The gap of a halide in r²SCAN+rVV10 is typically 25 to 35% too narrow, by our tests."], "values": {"r²SCAN_gap_without_the_coupling_eV": 4.87, "r²SCAN_gap_with_the_coupling_eV": 4.77, "valence_top_at": "A", "conduction_bottom_at": "Γ", "valence_spin_splitting_meV": 0, "valence_spin_splitting_coefficient_α_eV_Å": 0, "conduction_spin_splitting_meV": 0, "conduction_spin_splitting_coefficient_α_eV_Å": 0}, "structure": {"cell": {"a": 8.376, "c": 10.796}, "sites": [["Cs", "1a", 0, 0, 0], ["Cs", "2d", "1/3", "2/3", 0.281], ["Ba", "1b", 0, 0, 0.5], ["Sr", "2d", "1/3", "2/3", 0.8369], ["Br", "3e", 0.5, 0, 0], ["Br", "6i", 0.1634, 0.8366, 0.6881]], "relaxed_in": "r²SCAN+rVV10", "starting_structure": "a calculated one from the Alexandria database"}, "ground_state": {"method": "r²SCAN+rVV10", "program": "dft", "energy_above_hull_meV_per_atom": 75, "magnetic_order": "none"}, "notes_on_the_results": {"notes": ["Without the coupling, the valence edge at A has three levels within 21 meV. With it, the second pair of levels there lies 33 meV lower than the first, and the third 191 meV lower. The closest fit to one threefold level has a split-off energy of 174 meV. That doesn't count as a value, since without the coupling another level lies only 194 meV beyond them, and may be among those pairs.", "Without the coupling, the conduction edge isn't a threefold level that lies clear of the other bands, so it gets no split-off energy."]}, "run_times": {"this_property": ["r²SCAN single point, 2 runs (15 atoms): 11 s (18 k-points) and 18 s (72 k-points) on 4 vCPUs (Intel Xeon).", "r²SCAN single point with band energies (15 atoms, 18 k-points, bands at 35 k-points): 15 s on 16 vCPUs (Intel Xeon).", "r²SCAN single point with band energies (15 atoms, 18 k-points, bands at 8 k-points): 12 s on 4 vCPUs (Intel Xeon).", "r²SCAN+SOC single point with band energies (15 atoms, 18 k-points, with a search for the band edges over many further k-points): 18 s on 16 vCPUs (Intel Xeon).", "Together these used 12 vCPU-minutes."]}}